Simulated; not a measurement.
{"formula": "NbC2H6SeCl5", "space_group": "Cmc2_1", "property": "orbital make-up of the electronic states", "method": {"name": "r²SCAN+rVV10, with Löwdin's projections of the states", "program": "our DFT code", "known_error": "In our tests on 61 crystals, our DFT code and VASP agreed within 0.05 eV on a centre and 1 point on a share nine times in ten, but another choice of orbitals often changes a share by 10 to 60% of itself, and typically moves a centre by 0.1 eV, or by 0.3 for an early metal's d and 0.7 for a metal's p."}, "notes": ["Our DFT code projects the states on free atoms' orbitals, made orthogonal by Löwdin's method, and our own script averages over energy, so counts and shares are approximate.", "A shell's centre is the mean energy of the middle 80% of its filled states, over all its element's atoms, and its marks are the means around their 10% and 90% points. Its count includes its share of the bonds, so a formally empty shell has one too.", "Energies are from the valence-band top, and states are counted down to −12 eV, or −17 for Nb 4d, C 2p, Se 4p and Cl 3p. A shell may have gaps between its marks, so its centre is a mean and needn't be a level. Weight in a distant band can pull a mark far out, and the centre too.", "The shares of the highest filled and the lowest empty state are means over any states that are degenerate with them. Those within 0.3 eV can differ, since a flatter band nearby can outweigh that state.", "The rest of the states lies in shells that aren't named, such as most elements' outer s, or in no orbital, as between the atoms. Most metals' empty p shells aren't projected on, so their neighbours' counts and shares take in part of that weight.", "These states are calculated without spin–orbit coupling, which would split Se 4p."], "caution": "The crystal's structure or ground state is in some doubt; see the notes after the results.", "structure": {"cell": {"a": 7.983, "b": 11.837, "c": 10.752}, "sites": [["Nb", "4a", 0, 0.2058, 0], ["C", "8b", 0.1804, 0.4459, 0.1946], ["H", "8b", 0.1637, 0.3787, 0.2625], ["H", "8b", 0.1724, 0.4709, 0.7372], ["H", "8b", 0.2019, 0.0638, 0.645], ["Se", "4a", 0, 0.4361, 0.0731], ["Cl", "4a", 0, 0.017, 0.9468], ["Cl", "4a", 0, 0.1744, 0.2142], ["Cl", "4a", 0, 0.2773, 0.7966], ["Cl", "8b", 0.211, 0.2678, 0.5038]], "relaxed_in": "r²SCAN+rVV10", "starting_structure": "a measured one from the Crystallography Open Database"}, "values": {"filled_shells": {"Nb 4d": {"electrons_per_atom": 3.5, "centre_eV": null, "lower_mark_eV": null, "upper_mark_eV": -2.6}, "C 2p": {"electrons_per_atom": 3.4, "centre_eV": -4.22, "lower_mark_eV": null, "upper_mark_eV": -2.3}, "H 1s": {"electrons_per_atom": 0.7, "centre_eV": -5.15, "lower_mark_eV": -10.9, "upper_mark_eV": -2.5}, "Se 4p": {"electrons_per_atom": 3.9, "centre_eV": -2.24, "lower_mark_eV": null, "upper_mark_eV": -0.1}, "Cl 3p": {"electrons_per_atom": 5.3, "centre_eV": -2.43, "lower_mark_eV": -4.1, "upper_mark_eV": -1.2}}, "shares_within_0.3_eV_of_the_valence_band_top_percent": {"Se 4p": 64, "Cl 3p": 20, "H 1s": 6, "Nb 4d": 5, "C 2p": 3, "the rest": 2}, "shares_within_0.3_eV_of_the_conduction_band_bottom_percent": {"Nb 4d": 67, "Cl 3p": 28, "the rest": 4}, "shares_of_the_highest_filled_state_percent": {"Se 4p": 61, "Cl 3p": 24, "H 1s": 5, "Nb 4d": 5, "C 2p": 3, "the rest": 2}, "shares_of_the_lowest_empty_state_percent": {"Nb 4d": 68, "Cl 3p": 26, "H 1s": 1, "the rest": 4}}, "ground_state": {"method": "r²SCAN+rVV10", "program": "our DFT code", "energy_above_hull_meV_per_atom": 20, "magnetic_order": "none"}, "notes_on_the_results": {"notes": ["Part of Nb 4d lies far down, among the s bands, which pull its lower mark down to −11.4 eV, and can pull its centre too, which comes out at −4.06 eV, so neither is given as a value.", "Part of C 2p lies far down, among the s bands, which pull its lower mark down to −6.3 eV, so that isn't given as a value.", "Part of Se 4p lies far down, among the s bands, which pull its lower mark down to −7.0 eV, so that isn't given as a value.", "The remaining notes are on the crystal's structure and ground state.", "In our tests on crystals of molecules, so narrow a gap in r²SCAN+rVV10 was typically 25 to 40% narrower than HSE06's."]}, "run_times": {"this_property": ["Our DFT code, r²SCAN+rVV10 single point with density of states (30 atoms, 48 k-points, 486-point k-mesh for the density of states): 81 s on 16 vCPUs (AMD EPYC)."]}}